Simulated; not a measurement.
{"formula": "SrCa2FeH8", "space_group": "P-3m1", "property": "orbital make-up of the electronic states", "method": {"name": "r²SCAN, with Löwdin's projections of the states", "program": "our DFT code", "known_error": "In our tests on 61 crystals, our DFT code and VASP agreed within 0.05 eV on a centre and 1 point on a share nine times in ten, but another choice of orbitals often changes a share by 10 to 60% of itself, and typically moves a centre by 0.1 eV, or by 0.3 for an early metal's d and 0.7 for a metal's p."}, "notes": ["Our DFT code projects the states on free atoms' orbitals, made orthogonal by Löwdin's method, and our own script averages over energy, so counts and shares are approximate.", "A shell's centre is the mean energy of the middle 80% of its filled states, over all its element's atoms, and its marks are the means around their 10% and 90% points. Its count includes its share of the bonds, so a formally empty shell has one too.", "Energies are from the valence-band top, and states are counted down to −12 eV. A shell may have gaps between its marks, so its centre is a mean and needn't be a level. Weight in a distant band can pull a mark far out, and the centre too.", "The shares of the highest filled and the lowest empty state are means over any states that are degenerate with them. Those within 0.3 eV can differ, since a flatter band nearby can outweigh that state.", "The rest of the states lies in shells that aren't named, such as most elements' outer s, or in no orbital, as between the atoms. Most metals' empty p shells aren't projected on, so their neighbours' counts and shares take in part of that weight.", "The empty d shells of Sr and Ca are projected on for the shares, and not for the counts.", "The d shells of Sr and Ca are wide enough to take in part of the neighbours' states, so their weight in the filled states can be too high.", "The remaining notes are on the crystal's structure and ground state.", "The gap in r²SCAN is typically 20 to 30% too narrow, by our tests."], "values": {"filled_shells": {"Fe 3d": {"electrons_per_atom": 7.2, "centre_eV": -0.6, "lower_mark_eV": -3.4, "upper_mark_eV": 0.0}, "H 1s": {"electrons_per_atom": 1.5, "centre_eV": -2.96, "lower_mark_eV": -5.1, "upper_mark_eV": -1.4}}, "shares_within_0.3_eV_of_the_valence_band_top_percent": {"Fe 3d": 90, "Ca 3d": 5, "H 1s": 2, "Sr 4d": 1, "the rest": 3}, "shares_within_0.3_eV_of_the_conduction_band_bottom_percent": {"Fe 3d": 49, "Ca 3d": 20, "Sr 4d": 18, "H 1s": 9, "the rest": 4}, "shares_of_the_highest_filled_state_percent": {"Fe 3d": 94, "Ca 3d": 3, "the rest": 2}, "shares_of_the_lowest_empty_state_percent": {"Fe 3d": 50, "Sr 4d": 26, "Ca 3d": 12, "H 1s": 7, "the rest": 4}}, "structure": {"cell": {"a": 4.827, "c": 6.814}, "sites": [["Sr", "1a", 0, 0, 0], ["Ca", "2d", "1/3", "2/3", 0.3641], ["Fe", "1b", 0, 0, 0.5], ["H", "2d", "1/3", "2/3", 0.0413], ["H", "6i", 0.1536, 0.8464, 0.639]], "relaxed_in": "r²SCAN", "starting_structure": "a calculated one from the Alexandria database"}, "ground_state": {"method": "r²SCAN", "program": "our DFT code", "energy_above_hull_meV_per_atom": 62, "magnetic_order": "none"}, "run_times": {"this_property": ["Our DFT code, r²SCAN single point with density of states, 2 runs (12 atoms, 144 k-points, 1,352-point k-mesh for the density of states): 8 to 9 s each on 16 vCPUs (Intel Xeon).", "Of these, the runs added for the analysis of the shells (methods run: r²SCAN) used 2.4 vCPU-minutes.", "Of these, the runs added for the analysis of the band edges (methods run: r²SCAN) used 2.1 vCPU-minutes.", "A calculation may also rest on runs that weren't added for it."]}}